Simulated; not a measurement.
{"title": "HI turning OH into H₂O, on hydroxylated α-Al₂O₃(1-102), with 4.1 terminal OH and 4.1 bridging OH per nm²", "sort": "an anion's removal by an acid", "process": "chemical etching, by neutral molecules or atoms in a vacuum, with no ions, light or solvent", "equation": "*Al + *OH + HI(g) → *Al–I + H₂O(g)", "notation": "A star marks an atom that is bound to the rest of the solid, a dot a dangling bond, and (g) one molecule or atom in the gas.", "surface": "hydroxylated α-Al₂O₃(1-102), with 4.1 terminal OH and 4.1 bridging OH per nm².", "molecules": ["HI, hydrogen iodide"], "series": [{"series": "A molecule parts over two of the surface's atoms (the proton's relay: none; the surface: hydroxylated α-Al₂O₃(1-102), with 4.1 terminal OH and 4.1 bridging OH per nm²; the atoms to which its halves are drawn: Al and OH)", "what_changes": "the etchant", "here": "HI"}, {"series": "A molecule parts over two of the surface's atoms (the etchant: HI; the proton's relay: none; the atoms to which its halves are drawn: a cation and OH)", "what_changes": "the surface and its site", "here": "hydroxylated α-Al₂O₃(1-102), with 4.1 terminal OH and 4.1 bridging OH per nm²; Al and OH"}], "method": {"slab": "The slab was cut from the bulk crystal, with 3 layers of five planes, of which the lowest is held. Water was split on it, at places that were sought with the learned potential PET-MAD and ranked in r²SCAN+rVV10. Its back has the same ending, which is held too. For this record DFT relaxed all but the 65 held atoms of the slab's 180 (Al₆₀H₂₀O₁₀₀), in a periodic cell of 10.80 by 11.29 Å at 87° (1.22 nm²) that is 27.5 Å high. The cell's sides and the held atoms' places were set beforehand, with our DFT code, another plane-wave PAW code.", "dft": "Plane-wave PAW DFT in VASP 6.6.1, with a cutoff of 500 eV, the Γ point alone, Gaussian smearing of 0.01 eV and a dipole correction. Each gas is one molecule in a box, at the same cutoff. The PAW datasets are VASP's Al, H_GW, I and O_GW_new, whose projectors are applied in real space on slabs. Structures were converged on r²SCAN+rVV10's own forces, to 0.03 eV/Å unless a doubt says otherwise, by our optimiser, in which a learned potential only chooses the next point. Each energy is then a single point from a fresh start, with its total moment held at a whole number. Where a closed shell on a slab had orbitals that polarise easily, or a narrow gap, a start with opposed moments was tried too, and a triplet if that won, if the gap was narrow or, in r²SCAN+rVV10, if one atom had filled and empty levels close together. A molecule with a small gap was tried at other total moments. Other methods began from r²SCAN+rVV10's moments, and on a slab kept an open shell's total. The lowest state is given, and that search can miss a lower one. The values in HSE06-D3(BJ), rev-vdW-DF2 and RPBE are such single points on r²SCAN+rVV10's structures, and not those methods' own minima or saddles. RPBE has no dispersion term, so can put a state that dispersion binds, as it does a large adsorbed molecule, far too high. Short launches in RPBE start each run, seed its spins, and print the charges of r²SCAN+rVV10's orbitals, which they then hold still. Their energies and forces, of which VASP can warn, aren't used. HSE06's exact exchange is on VASP's coarser grid (PRECFOCK = Fast), which by an estimate puts about 1% of such cases off by 0.02 to 0.05 eV, or over 10% of a small value.", "search": "Paths were searched with the potential PET-MAD (PET-MAD-S 1.6, learned from r²SCAN without spin), with D3(BJ) added. From 9 choices of reacting atoms it relaxed 128 poses with the bonds half made, tried to climb from 15 of them to saddles, and drove the bonds from 16 other starts, and found 5 paths, repeats included. The choices were of these sorts: over two bonded atoms; over two atoms that aren't bonded. One of the lowest paths was then tried in DFT. A lower path, or another reaction altogether, may exist. Any barrier between the gas and the path's start wasn't searched for in DFT. Beside those counts, a second search from 32 new starts, with another learned potential, offered DFT two further paths. The lowest product was also sought by a second search, from new starts.", "zero_point_terms": "They are harmonic, from the vibrations of 17 atoms at and around the reacting bonds, with all the others held. DFT's are from central differences of 0.03 Å, which soften the turning of an X–H, so that a free H₂'s or HF's reads up to about 200i cm⁻¹. "}, "known_errors": ["This sort of step hasn't been checked against measurements. Where 17 saddles from the same search were set against experiments, mostly for small molecules on silicon and metals, r²SCAN+rVV10's energy from the gas was off by 0.38 eV on average (70% of their mean size), and too low in 16. These checks, and any counts of repeated searches, are from calculations in our DFT code, another code. The quickest 26 of 28 steps that were searched afresh in both codes had the same sort of outcome, though in one a search found only a part of the path. Their r²SCAN+rVV10 barriers and other energies differed by a mean 0.018 eV (under 2%), and by at most 0.05 eV but for two reaction energies (0.13 and 0.28 eV), whose searches probably found different products. The other 2 weren't compared.", "In a random 44 steps with a whole barrier, a harder search from another seed moved that by a mean 0.04 eV (3%), and lowered no highest saddle by over 0.05 eV, but in two it found only a barrier 0.3 or 0.5 eV (5 or 48%) higher. Of eight with a partial or stray path, it lowered one by 1.05 eV (75% of those barriers' mean). Of 11 with no barrier, it gave a saddle in one. ", "Energies are electronic ones, extrapolated to no smearing, with no zero-point, thermal or entropy terms and no spin–orbit coupling. They hold for this slab and coverage, and the slab's size wasn't varied for this case."], "reacting_bonds": {"mechanism_searched": "The molecule's I goes to Al. Its H goes to OH, which leaves as H₂O.", "site_and_mechanism": "over two atoms that aren't bonded", "bonds_to_form": ["Al146–I181", "O171–H182"], "bonds_to_break": ["I181–H182"], "bonds_free_to_break_or_stay": ["O171–Al152"]}, "outcome": "No barrier was found along this path. DFT followed it downhill to the reacted state. It starts 0.25 eV below the reactants apart, with the gas's nearest atom 2.4 Å from one of the surface's. The step's largest rise is from the path's end to the products apart.", "values": [{"quantity": "barrier from the path's start to its end", "definition": "No saddle was found, in r²SCAN+rVV10. The other methods didn't test that.", "eV": {"r²SCAN+rVV10": 0.0}}, {"quantity": "largest rise", "definition": "Each method's own largest rise from one state to a later one, between the reactants and the products, among the states that it calculated. In r²SCAN+rVV10 it's from the path's end to the products apart. In r²SCAN+rVV10 its surface after the step lies 0.30 eV above the lowest product found, so a better way to the gas may need up to that much less.", "eV": {"r²SCAN+rVV10": 1.53, "HSE06-D3(BJ)": 1.44, "rev-vdW-DF2": 1.33, "RPBE": 0.82}, "agreement": "The slab's 3 methods with dispersion span 0.20 eV, or 13% of r²SCAN+rVV10's value.", "zero_point_term_to_add_eV": {"r²SCAN+rVV10": -0.11}}, {"quantity": "reaction energy", "definition": "The energy of the products apart less that of the reactants apart. It's negative where the step releases energy. The surface after was relaxed from this path's end, and may not be in its lowest form.", "eV": {"r²SCAN+rVV10": 0.04, "HSE06-D3(BJ)": -0.25, "rev-vdW-DF2": 0.04, "RPBE": 0.19}, "agreement": "The slab's 3 methods with dispersion disagree on the sign, and span 0.29 eV. RPBE, without dispersion, has the same sign as r²SCAN+rVV10.", "zero_point_term_to_add_eV": {"r²SCAN+rVV10": 0.06}}, {"quantity": "reaction energy to the lowest product found", "definition": "The same equation's energy, to the lowest product of a separate search over sites and conformers, which a learned potential proposed and DFT relaxed. No path to that product was calculated. This case's series take this value. Its route or site: over two bonded atoms. In it Al151 is bonded to O156, O162, O136, O144, O125 and I181; I181 is bonded to Al151.", "eV": {"r²SCAN+rVV10": -0.26, "HSE06-D3(BJ)": -0.55, "rev-vdW-DF2": -0.23, "RPBE": -0.12}, "agreement": "The slab's 3 methods with dispersion agree on the sign, and span 0.32 eV, or 123% of r²SCAN+rVV10's value. RPBE, without dispersion, has the same sign as r²SCAN+rVV10."}, {"quantity": "reaction energy before anything leaves", "definition": "The energy of the path's end less that of the reactants apart.", "eV": {"r²SCAN+rVV10": -1.49, "HSE06-D3(BJ)": -1.68, "rev-vdW-DF2": -1.29, "RPBE": -0.62}, "agreement": "The slab's 3 methods with dispersion agree on the sign, and span 0.39 eV, or 26% of r²SCAN+rVV10's value. RPBE, without dispersion, has the same sign as r²SCAN+rVV10.", "zero_point_term_to_add_eV": {"r²SCAN+rVV10": 0.17}}, {"quantity": "desorption energy of what leaves", "definition": "The energy of the products apart less that of the path's end. It includes the surface's relaxation afterwards, and no barrier to it was searched for. In r²SCAN+rVV10 its surface after the step lies 0.30 eV above the lowest product found, so a better way to the gas may need up to that much less.", "eV": {"r²SCAN+rVV10": 1.53, "HSE06-D3(BJ)": 1.44, "rev-vdW-DF2": 1.33, "RPBE": 0.82}, "agreement": "The slab's 3 methods with dispersion agree on the sign, and span 0.20 eV, or 13% of r²SCAN+rVV10's value. RPBE, without dispersion, has the same sign as r²SCAN+rVV10.", "zero_point_term_to_add_eV": {"r²SCAN+rVV10": -0.11}}], "notes": ["DFT's first path had no barrier, and ended on the surface, before anything left, at -1.49 eV from the reactants apart in r²SCAN+rVV10. It then tried the proposed paths whose products the potential put lower. That gave no path, so this record gives the first."], "states": {"about": "All of these are r²SCAN+rVV10's, unless a key names another method. An atom's number is its place in the cell, and a bonded neighbour is any atom within about 1.3 times the sum of the covalent radii, which at a saddle can be a mere contact. Energies count from the surface before the step, with any arriving gas far away. Stiff vibrations are the harmonic ones above 1300 cm⁻¹, of the atoms around the reacting bonds alone. A slab's gap and edges are those of the whole thin slab at its k-points, surface states and underside included, so they aren't the material's own. Where a molecule has no bound empty level, its LUMO is a state of its box. The dipole is the whole cell's, and is positive where its positive end is on top. Bader's charges are from VASP's smooth valence density, in basins that critic2 found, and in tests lay up to 0.23 e from those of our DFT code (about 6% of Si's, and 10% of H's). ", "in_order": [{"state": "the surface before the step", "is": "a minimum", "lengths_Å": {"O171–Al152": 1.79}, "stiff_vibrations_per_cm": [2855, 2862, 3855], "bonded_neighbours_Å": {"Al146": "O156 1.77, O138 1.83, O116 1.85, O161 1.93, O143 1.93", "Al152": "O171 1.79, O159 1.86, O164 1.90, O143 1.96, O137 1.98, O123 2.12", "O171": "H176 0.96, Al152 1.79"}, "bader_charges_e": {"Al146": 2.49, "Al152": 2.52, "O171": -1.42}, "gap_eV": {"r²SCAN+rVV10": 5.19, "HSE06-D3(BJ)": 6.15}, "band_edges_from_the_vacuum_eV": {"r²SCAN+rVV10": {"highest_filled": -6.53, "lowest_empty": -1.34}, "HSE06-D3(BJ)": {"highest_filled": -7.38, "lowest_empty": -1.23}}, "dipole_e_Å": 0.0}, {"state": "the arriving gas", "is": "a molecule of HI", "lengths_Å": {"I181–H182": 1.61}, "stiff_vibrations_per_cm": [2345], "bonded_neighbours_Å": {"I181": "H182 1.61", "H182": "I181 1.61"}, "bader_charges_e": {"I181": 0.04, "H182": -0.04}, "homo_lumo_gap_eV": {"r²SCAN+rVV10": 5.61, "HSE06-D3(BJ)": 6.2}}, {"state": "the path's start", "is": "no minimum, but the point from which DFT's free relaxation began, as the potential's search placed it", "energy_eV": -0.25, "lengths_Å": {"Al146–I181": 4.87, "O171–H182": 2.44, "I181–H182": 1.62, "O171–Al152": 1.81}}, {"state": "the path's end", "is": "a minimum", "energy_eV": -1.49, "lengths_Å": {"Al146–I181": 2.82, "O171–H182": 1.01, "I181–H182": 2.25, "O171–Al152": 1.91}, "stiff_vibrations_per_cm": [1530, 2740, 2948, 3697, 3760], "bonded_neighbours_Å": {"Al146": "O156 1.77, O138 1.86, O161 1.97, O116 2.00, O143 2.01, I181 2.82", "Al152": "O159 1.86, O164 1.89, O143 1.89, O171 1.91, O137 1.95, O123 1.95", "O171": "H176 0.97, H182 1.01, Al152 1.91", "I181": "Al146 2.82", "H182": "O171 1.01"}, "bader_charges_e": {"Al146": 2.48, "Al152": 2.52, "O171": -1.38, "I181": -0.7, "H182": 0.63}, "gap_eV": {"r²SCAN+rVV10": 4.52, "HSE06-D3(BJ)": 5.12}, "dipole_e_Å": -0.2}, {"state": "the surface after the step", "is": "a minimum", "lengths_Å": {"Al146–I181": 2.77}, "stiff_vibrations_per_cm": [2702, 3515], "bonded_neighbours_Å": {"Al146": "O156 1.78, O138 1.87, O161 1.98, O143 2.03, O116 2.03, I181 2.77", "Al152": "O159 1.84, O164 1.85, O143 1.86, O123 1.87, O137 1.92", "I181": "Al146 2.77"}, "bader_charges_e": {"Al146": 2.47, "Al152": 2.5, "I181": -0.74}, "gap_eV": {"r²SCAN+rVV10": 4.16, "HSE06-D3(BJ)": 4.74}, "band_edges_from_the_vacuum_eV": {"r²SCAN+rVV10": {"highest_filled": -6.17, "lowest_empty": -2.01}, "HSE06-D3(BJ)": {"highest_filled": -6.63, "lowest_empty": -1.89}}, "dipole_e_Å": -0.46}, {"state": "the leaving gas", "is": "a molecule of H₂O", "lengths_Å": {"O171–H182": 0.96}, "stiff_vibrations_per_cm": [1637, 3783, 3886], "bonded_neighbours_Å": {"O171": "H182 0.96, H176 0.96", "H182": "O171 0.96"}, "bader_charges_e": {"O171": -1.24, "H182": 0.62}, "homo_lumo_gap_eV": {"r²SCAN+rVV10": 7.2, "HSE06-D3(BJ)": 7.96}}]}, "structures": {"about": "Positions in Å of the reacting groups and the atoms that hold them, with the vacuum along +z. The minima and saddles are r²SCAN+rVV10's. The slab is periodic in its plane, so two bonded atoms may be printed a cell apart.", "the path's start": "O116 7.18 9.92 15.00; O123 9.38 5.89 15.02; O137 7.12 6.31 16.13; O138 9.55 10.82 16.12; O143 8.80 8.34 16.19; Al146 7.99 10.03 16.66; Al152 8.89 6.55 16.98; O156 7.06 11.46 17.12; O159 8.81 4.69 17.12; O161 6.59 8.80 17.21; O164 10.78 6.55 17.21; O171 8.19 7.15 18.54; H176 7.97 6.44 19.15; I181 7.76 9.76 21.52; H182 8.05 8.49 20.56", "the path's end": "O116 7.22 9.90 15.06; O123 9.39 5.89 15.03; O137 7.13 6.31 16.16; O138 9.55 10.81 16.17; O143 8.80 8.30 16.25; Al146 8.02 10.04 16.89; Al152 8.95 6.50 16.83; O156 7.02 11.49 17.11; O159 8.83 4.67 17.10; O161 6.51 8.80 17.18; O164 10.80 6.54 17.20; O171 8.35 6.75 18.62; H176 8.44 5.95 19.15; I181 8.45 9.77 19.67; H182 8.57 7.58 19.16"}, "run_times": ["search for the step's paths with the learned potential PET-MAD and D3(BJ) (182 atoms): 2,798 s on 16 vCPUs (AMD EPYC).", "starts for a second search with the learned potential PET-MAD and D3(BJ) (182 atoms): 527 s on 8 vCPUs (AMD EPYC).", "searches for saddles and their ends with a learned potential, and not DFT (182 atoms): 80 s on one shared H100.", "single points on a second search's paths with the learned potential PET-MAD and D3(BJ) (182 atoms): 269 s on 4 vCPUs (AMD EPYC).", "r²SCAN+rVV10 relaxation in VASP, with the learned potential PET-MAD choosing the steps, 7 runs (179 to 180 atoms): 443 to 816 s each on 32 vCPUs (AMD EPYC, Intel Xeon).", "r²SCAN+rVV10 single point in VASP, after a rough start in RPBE, 9 runs (179 to 182 atoms): 264 to 464 s each on 32 vCPUs (AMD EPYC, Intel Xeon).", "r²SCAN+rVV10 relaxation of a molecule in VASP, with the learned potential PET-MAD choosing the steps, 3 runs (2 to 3 atoms): 52 to 113 s each on 8 vCPUs (AMD EPYC).", "r²SCAN+rVV10 single point of a molecule in VASP, after a rough start in RPBE, 3 runs (2 to 3 atoms): 69 to 125 s each on 8 vCPUs (AMD EPYC, Intel Xeon).", "r²SCAN+rVV10 search for saddles and their ends in VASP, with the learned potential PET-MAD choosing the steps, 2 runs (182 atoms): 1,284 to 5,408 s each on 32 vCPUs (AMD EPYC, Intel Xeon).", "search for the lowest product with the learned potential PET-MAD and D3(BJ) (182 atoms): 576 s on 16 vCPUs (Intel Xeon).", "first guesses at the step's saddles with the learned potential PET-MAD and D3(BJ) (182 atoms): 567 s on 16 vCPUs (Intel Xeon).", "relaxations with a learned potential, and not DFT (179 atoms): 15 s on one shared H100.", "checks of the proposed structures with the learned potential PET-MAD and D3(BJ) (182 atoms): 50 s on 8 vCPUs (AMD EPYC).", "relaxations with the learned potential PET-MAD and D3(BJ) (179 atoms): 152 s on 8 vCPUs (AMD EPYC).", "rev-vdW-DF2 single point in VASP, after a rough start in RPBE, 4 runs (179 to 182 atoms): 345 to 434 s each on 16 vCPUs (AMD EPYC, Intel Xeon).", "RPBE single point in VASP, after a rough start in RPBE, 4 runs (179 to 182 atoms): 247 to 411 s each on 16 vCPUs (AMD EPYC, Intel Xeon).", "HSE06-D3(BJ) single point in VASP, after a rough start in RPBE, 4 runs (179 to 182 atoms): 509 to 728 s each on 32 vCPUs (AMD EPYC, Intel Xeon).", "rev-vdW-DF2 single point of a molecule in VASP, after a rough start in RPBE, 3 runs (2 to 3 atoms): 28 to 46 s each on 8 vCPUs (AMD EPYC, Intel Xeon).", "RPBE single point of a molecule in VASP, after a rough start in RPBE, 3 runs (2 to 3 atoms): 16 to 17 s each on 8 vCPUs (AMD EPYC).", "HSE06-D3(BJ) single point of a molecule in VASP, after a rough start in RPBE, 3 runs (2 to 3 atoms): 25 to 28 s each on 8 vCPUs (AMD EPYC).", "r²SCAN+rVV10 force constants by finite differences in VASP, 5 runs (179 to 182 atoms): 5,090 to 10,402 s each on 32 vCPUs (AMD EPYC, Intel Xeon).", "r²SCAN+rVV10 force constants by finite differences in VASP, 3 runs (2 to 3 atoms): 300 to 516 s each on 8 vCPUs (AMD EPYC, Intel Xeon)."]}